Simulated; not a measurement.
{"formula": "TaMnRuAl", "space_group": "F-43m", "property": "magnetic moments under pressure", "method": {"name": "r²SCAN, from cells of slightly less and more volume with the shape and atoms relaxed, at 0 K", "program": "dft", "known_error": "In our tests of r²SCAN on three strongly magnetic metals, the net moment's fall with pressure was within 12% of the measured one in two of them, but three times too small in YFe₂, and in 29 crystals whose d ln m/d ln V was 1 or more, another meta-GGA found no magnetic order in half, and typically differed by a factor of two in the rest."}, "notes": ["The values leave out spin–orbit coupling.", "The remaining notes are on the crystal's structure and ground state.", "r²SCAN can give a metal moments that are too large, or that the real one lacks, and can choose the wrong order."], "caution": "The crystal's structure or ground state is in some doubt; see the notes after the results.", "values": {"log_moment_slope_with_log_volume": 3.88, "hydrostatic_bulk_modulus_GPa": 215}, "structure": {"cell": {"a": 6.081}, "sites": [["Ta", "4a", 0, 0, 0], ["Mn", "4c", 0.25, 0.25, 0.25], ["Ru", "4d", 0.75, 0.75, 0.75], ["Al", "4b", 0.5, 0.5, 0.5]], "relaxed_in": "r²SCAN", "starting_structure": "a calculated one from the Open Quantum Materials Database"}, "ground_state": {"method": "r²SCAN", "program": "dft", "energy_above_hull_meV_per_atom": 94, "magnetic_order": "antiferromagnetic", "kind_of_order_is_decided_in_this_method": false}, "notes_on_the_results": {"notes": ["With 2% less and more volume (steps of 0.02 in ln V), and the shape and atoms relaxed, in the same magnetic order, the pressure changes by +4.54 and −4.07 GPa, which is a bulk modulus of 215 GPa.", "The integral of the spin density's size, which is 0.47 μB per atom, changes by −6.83% when squeezed and by +8.71% when stretched, so d ln m/d ln V is 3.88.", "The remaining notes are on the crystal's structure and ground state.", "The magnetic order is undecided, since the lowest states are too close to rank with confidence.", "In its magnetic order, a distortion strains the crystal by up to 2.1%, which is averaged out in the structure that is given."]}, "run_times": {"this_property": ["r²SCAN relaxation in a fixed cell, 5 runs (16 atoms, 392 k-points, spin-polarised, 1 step): 30 to 43 s each on 16 vCPUs, summing to 3.1 min."]}}